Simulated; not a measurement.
{"series": "Ions by the loss of X from AgX, in the gas", "what_changes": "the ligand X", "about": "These values are gathered from the members' own records, and the series may have further members that aren't given here. A pair of members is compared in the methods that have both. The methods disagree on it if two put it in opposite orders, each by more than any stated margin, and it's otherwise too close to tell if one is within that margin. Signs are counted likewise. A percentage is null where the mean size is within the margin. Agreement between methods doesn't show that they're right.", "quantities": [{"quantity": "the threshold at 0 K of dissociative attachment, with the electron on what is lost, in eV", "methods_and_checks": ["A threshold is the least energy that an electron has to bring for the parts at rest, with no barrier or resonance calculated, and a negative one means that the step gives out energy. Single points in PySCF, in a triple-zeta basis with diffuse functions (quadruple zeta for CCSD(T)), on ωB97X-D3(BJ) structures, with a shared spin–orbit shift and, unless the value is vertical, zero-point energy. A member may never have been made. Each ion has the lowest form that any start reached. Other isomers weren't searched for, and may lie lower. Thresholds of attachment aren't checked against measurements."], "members": [{"member": "e⁻ + AgCp → Ag + Cp⁻ (X = Cp)", "ωB97M-V": -0.22, "PBE0-D3(BJ)": -0.3, "r²SCAN-D4": -0.23, "B2GP-PLYP-D3(BJ)": -0.22, "CCSD(T)": -0.24}, {"member": "e⁻ + Ag(MeCp) → Ag + MeCp⁻ (X = MeCp, methylcyclopentadienyl)", "ωB97M-V": -0.17, "PBE0-D3(BJ)": -0.21, "r²SCAN-D4": -0.13, "B2GP-PLYP-D3(BJ)": -0.13, "CCSD(T)": -0.15}, {"member": "e⁻ + Ag(allyl) → Ag + allyl⁻ (X = allyl, allyl)", "ωB97M-V": 0.77, "PBE0-D3(BJ)": 0.74, "r²SCAN-D4": 0.82, "B2GP-PLYP-D3(BJ)": 0.83, "CCSD(T)": 0.85}, {"member": "e⁻ + AgH → Ag + H⁻ (X = H)", "ωB97M-V": 1.61, "PBE0-D3(BJ)": 1.58, "r²SCAN-D4": 1.65, "B2GP-PLYP-D3(BJ)": 1.65, "CCSD(T)": 1.57}, {"member": "e⁻ + AgMe → Ag + CH3⁻ (X = Me)", "ωB97M-V": 1.81, "PBE0-D3(BJ)": 1.8, "r²SCAN-D4": 1.86, "B2GP-PLYP-D3(BJ)": 1.83, "CCSD(T)": 1.8}, {"member": "e⁻ + AgCl → Ag + Cl⁻ (X = Cl)", "ωB97M-V": -0.26, "PBE0-D3(BJ)": -0.42, "r²SCAN-D4": -0.39, "B2GP-PLYP-D3(BJ)": -0.43, "CCSD(T)": -0.4}, {"member": "e⁻ + AgBr → Ag + Br⁻ (X = Br)", "ωB97M-V": -0.37, "PBE0-D3(BJ)": -0.51, "r²SCAN-D4": -0.49, "B2GP-PLYP-D3(BJ)": -0.5, "CCSD(T)": -0.51}, {"member": "e⁻ + AgI → Ag + I⁻ (X = I)", "ωB97M-V": -0.47, "PBE0-D3(BJ)": -0.58, "r²SCAN-D4": -0.58, "B2GP-PLYP-D3(BJ)": -0.54, "CCSD(T)": -0.59}, {"member": "e⁻ + Ag(OH) → Ag + OH⁻ (X = OH, hydroxo)", "ωB97M-V": 0.74, "PBE0-D3(BJ)": 0.61, "r²SCAN-D4": 0.7, "B2GP-PLYP-D3(BJ)": 0.57, "CCSD(T)": 0.61}, {"member": "e⁻ + Ag(O2CH) → Ag + O2CH⁻ (X = O2CH, formato)", "ωB97M-V": -0.21, "PBE0-D3(BJ)": -0.46, "r²SCAN-D4": -0.35, "B2GP-PLYP-D3(BJ)": -0.41, "CCSD(T)": -0.34}, {"member": "e⁻ + Ag(Me-amd) → Ag + Me-amd⁻ (X = Me-amd, N,N'-dimethylacetamidinato)", "ωB97M-V": 0.34, "PBE0-D3(BJ)": 0.17, "r²SCAN-D4": 0.21, "B2GP-PLYP-D3(BJ)": 0.25, "CCSD(T)": 0.27}, {"member": "e⁻ + Ag(dmae) → Ag + dmae⁻ (X = dmae, 2-dimethylaminoethoxo)", "ωB97M-V": 0.54, "PBE0-D3(BJ)": 0.32, "r²SCAN-D4": 0.4, "B2GP-PLYP-D3(BJ)": 0.47, "CCSD(T)": 0.52}], "agreement": {"margin": 0.05, "all methods": {"on_each_member's_sign": {"agree": 12, "disagree": 0}, "on_each_pair's_order": {"agree": 58, "disagree": 0, "too_close_to_tell": 8}}, "PBE0-D3(BJ) against ωB97M-V": {"on_each_member's_sign": {"agree": 12, "disagree": 0}, "on_each_pair's_order": {"agree": 59, "disagree": 0, "too_close_to_tell": 7}, "mean_difference": -0.114, "mean_absolute_difference_as_percent_of_the_mean_size": 18.2, "mean_absolute_difference_in_changes_between_members_as_percent_of_their_mean_size": 10.6}, "r²SCAN-D4 against ωB97M-V": {"on_each_member's_sign": {"agree": 12, "disagree": 0}, "on_each_pair's_order": {"agree": 60, "disagree": 0, "too_close_to_tell": 6}, "mean_difference": -0.0533, "mean_absolute_difference_as_percent_of_the_mean_size": 13.3, "mean_absolute_difference_in_changes_between_members_as_percent_of_their_mean_size": 10.8}, "B2GP-PLYP-D3(BJ) against ωB97M-V": {"on_each_member's_sign": {"agree": 12, "disagree": 0}, "on_each_pair's_order": {"agree": 59, "disagree": 0, "too_close_to_tell": 7}, "mean_difference": -0.0617, "mean_absolute_difference_as_percent_of_the_mean_size": 14.1, "mean_absolute_difference_in_changes_between_members_as_percent_of_their_mean_size": 12.6}, "CCSD(T) against ωB97M-V": {"on_each_member's_sign": {"agree": 12, "disagree": 0}, "on_each_pair's_order": {"agree": 60, "disagree": 0, "too_close_to_tell": 6}, "mean_difference": -0.06, "mean_absolute_difference_as_percent_of_the_mean_size": 12.3, "mean_absolute_difference_in_changes_between_members_as_percent_of_their_mean_size": 9.7}}}, {"quantity": "the threshold at 0 K of dissociative ionisation, in eV", "methods_and_checks": ["A threshold is the least energy that an electron has to bring for the parts at rest, with no barrier or resonance calculated, and a negative one means that the step gives out energy. Single points in PySCF, in a triple-zeta basis with diffuse functions (quadruple zeta for CCSD(T)), on ωB97X-D3(BJ) structures, with a shared spin–orbit shift and, unless the value is vertical, zero-point energy. A member may never have been made. Each ion has the lowest form that any start reached. Other isomers weren't searched for, and may lie lower. The check that follows covers only the members that are marked as within it. On 16 measured thresholds of dissociative ionisation (of halomethanes, three hydrides and three carbonyls), ωB97M-V is off by a mean of 0.25 eV (2.1%), which passes the limit of 3% that was set beforehand, as do its trends."], "members": [{"member": "e⁻ + AgCp → Ag⁺ + Cp + 2 e⁻ (X = Cp)", "ωB97M-V": 8.83, "PBE0-D3(BJ)": 9.06, "r²SCAN-D4": 9.25, "B2GP-PLYP-D3(BJ)": 9.17, "CCSD(T)": 9.13}, {"member": "e⁻ + Ag(MeCp) → Ag⁺ + MeCp + 2 e⁻ (X = MeCp, methylcyclopentadienyl)", "note": "ωB97M-V is 0.37 eV from CCSD(T) for this value, so the main value is unsure.", "ωB97M-V": 8.7, "PBE0-D3(BJ)": 8.97, "r²SCAN-D4": 9.16, "B2GP-PLYP-D3(BJ)": 9.08, "CCSD(T)": 9.06}, {"member": "e⁻ + Ag(allyl) → Ag⁺ + allyl + 2 e⁻ (X = allyl, allyl)", "note": "ωB97M-V is 0.36 eV from CCSD(T) for this value, so the main value is unsure.", "ωB97M-V": 8.52, "PBE0-D3(BJ)": 8.77, "r²SCAN-D4": 8.95, "B2GP-PLYP-D3(BJ)": 8.85, "CCSD(T)": 8.88}, {"member": "e⁻ + AgH → Ag⁺ + H + 2 e⁻ (X = H)", "ωB97M-V": 9.64, "PBE0-D3(BJ)": 9.8, "r²SCAN-D4": 10.12, "B2GP-PLYP-D3(BJ)": 9.71, "CCSD(T)": 9.85}, {"member": "e⁻ + AgMe → Ag⁺ + CH3 + 2 e⁻ (X = Me)", "ωB97M-V": 9.13, "PBE0-D3(BJ)": 9.36, "r²SCAN-D4": 9.53, "B2GP-PLYP-D3(BJ)": 9.34, "CCSD(T)": 9.41}, {"member": "e⁻ + AgCl → Ag⁺ + Cl + 2 e⁻ (X = Cl)", "ωB97M-V": 10.59, "PBE0-D3(BJ)": 10.74, "r²SCAN-D4": 10.98, "B2GP-PLYP-D3(BJ)": 10.64, "CCSD(T)": 10.68}, {"member": "e⁻ + AgBr → Ag⁺ + Br + 2 e⁻ (X = Br)", "note": "The spin–orbit shift, which is only rough for a transition metal's ions, is 0.14 eV for this value.", "ωB97M-V": 10.13, "PBE0-D3(BJ)": 10.39, "r²SCAN-D4": 10.63, "B2GP-PLYP-D3(BJ)": 10.29, "CCSD(T)": 10.31}, {"member": "e⁻ + AgI → Ag⁺ + I + 2 e⁻ (X = I)", "note": "The spin–orbit shift, which is only rough for a transition metal's ions, is 0.27 eV for this value.", "ωB97M-V": 9.72, "PBE0-D3(BJ)": 10.02, "r²SCAN-D4": 10.22, "B2GP-PLYP-D3(BJ)": 9.93, "CCSD(T)": 9.91}, {"member": "e⁻ + Ag(OH) → Ag⁺ + OH + 2 e⁻ (X = OH, hydroxo)", "ωB97M-V": 9.71, "PBE0-D3(BJ)": 9.82, "r²SCAN-D4": 10.11, "B2GP-PLYP-D3(BJ)": 9.86, "CCSD(T)": 9.94}, {"member": "e⁻ + Ag(O2CH) → Ag⁺ + O2CH + 2 e⁻ (X = O2CH, formato)", "ωB97M-V": 10.55, "PBE0-D3(BJ)": 10.51, "r²SCAN-D4": 10.64, "B2GP-PLYP-D3(BJ)": 10.76, "CCSD(T)": 10.79}, {"member": "e⁻ + Ag(Me-amd) → Ag⁺ + Me-amd + 2 e⁻ (X = Me-amd, N,N'-dimethylacetamidinato)", "ωB97M-V": 9.28, "PBE0-D3(BJ)": 9.38, "r²SCAN-D4": 9.57, "B2GP-PLYP-D3(BJ)": 9.58, "CCSD(T)": 9.58}, {"member": "e⁻ + Ag(dmae) → Ag⁺ + dmae + 2 e⁻ (X = dmae, 2-dimethylaminoethoxo)", "note": "ωB97M-V is 0.37 eV from CCSD(T) for this value, so the main value is unsure.", "ωB97M-V": 9.54, "PBE0-D3(BJ)": 9.52, "r²SCAN-D4": 9.69, "B2GP-PLYP-D3(BJ)": 9.85, "CCSD(T)": 9.91}], "agreement": {"margin": 0.05, "all methods": {"on_each_member's_sign": {"agree": 12, "disagree": 0}, "on_each_pair's_order": {"agree": 58, "disagree": 2, "too_close_to_tell": 6}}, "PBE0-D3(BJ) against ωB97M-V": {"on_each_member's_sign": {"agree": 12, "disagree": 0}, "on_each_pair's_order": {"agree": 62, "disagree": 0, "too_close_to_tell": 4}, "mean_difference": 0.167, "mean_absolute_difference_as_percent_of_the_mean_size": 1.9, "mean_absolute_difference_in_changes_between_members_as_percent_of_their_mean_size": 16.0}, "r²SCAN-D4 against ωB97M-V": {"on_each_member's_sign": {"agree": 12, "disagree": 0}, "on_each_pair's_order": {"agree": 61, "disagree": 0, "too_close_to_tell": 5}, "mean_difference": 0.376, "mean_absolute_difference_as_percent_of_the_mean_size": 3.9, "mean_absolute_difference_in_changes_between_members_as_percent_of_their_mean_size": 17.9}, "B2GP-PLYP-D3(BJ) against ωB97M-V": {"on_each_member's_sign": {"agree": 12, "disagree": 0}, "on_each_pair's_order": {"agree": 62, "disagree": 1, "too_close_to_tell": 3}, "mean_difference": 0.227, "mean_absolute_difference_as_percent_of_the_mean_size": 2.4, "mean_absolute_difference_in_changes_between_members_as_percent_of_their_mean_size": 15.8}, "CCSD(T) against ωB97M-V": {"on_each_member's_sign": {"agree": 12, "disagree": 0}, "on_each_pair's_order": {"agree": 61, "disagree": 1, "too_close_to_tell": 4}, "mean_difference": 0.259, "mean_absolute_difference_as_percent_of_the_mean_size": 2.7, "mean_absolute_difference_in_changes_between_members_as_percent_of_their_mean_size": 12.5}}}, {"quantity": "the threshold at 0 K of dissociative attachment, with the electron on what remains, in eV", "methods_and_checks": ["A threshold is the least energy that an electron has to bring for the parts at rest, with no barrier or resonance calculated, and a negative one means that the step gives out energy. Single points in PySCF, in a triple-zeta basis with diffuse functions (quadruple zeta for CCSD(T)), on ωB97X-D3(BJ) structures, with a shared spin–orbit shift and, unless the value is vertical, zero-point energy. A member may never have been made. Each ion has the lowest form that any start reached. Other isomers weren't searched for, and may lie lower. Thresholds of attachment aren't checked against measurements."], "members": [{"member": "e⁻ + AgCp → Ag⁻ + Cp (X = Cp)", "ωB97M-V": 0.48, "PBE0-D3(BJ)": 0.31, "r²SCAN-D4": 0.24, "B2GP-PLYP-D3(BJ)": 0.47, "CCSD(T)": 0.3}, {"member": "e⁻ + Ag(MeCp) → Ag⁻ + MeCp (X = MeCp, methylcyclopentadienyl)", "ωB97M-V": 0.34, "PBE0-D3(BJ)": 0.21, "r²SCAN-D4": 0.15, "B2GP-PLYP-D3(BJ)": 0.38, "CCSD(T)": 0.23}, {"member": "e⁻ + Ag(allyl) → Ag⁻ + allyl (X = allyl, allyl)", "ωB97M-V": 0.17, "PBE0-D3(BJ)": 0.02, "r²SCAN-D4": -0.06, "B2GP-PLYP-D3(BJ)": 0.15, "CCSD(T)": 0.05}, {"member": "e⁻ + AgH → Ag⁻ + H (X = H)", "ωB97M-V": 1.28, "PBE0-D3(BJ)": 1.05, "r²SCAN-D4": 1.11, "B2GP-PLYP-D3(BJ)": 1.0, "CCSD(T)": 1.01}, {"member": "e⁻ + AgMe → Ag⁻ + CH3 (X = Me)", "ωB97M-V": 0.78, "PBE0-D3(BJ)": 0.61, "r²SCAN-D4": 0.52, "B2GP-PLYP-D3(BJ)": 0.63, "CCSD(T)": 0.57}, {"member": "e⁻ + AgCl → Ag⁻ + Cl (X = Cl)", "note": "ωB97M-V is 0.39 eV from CCSD(T) for this value, so the main value is unsure.", "ωB97M-V": 2.24, "PBE0-D3(BJ)": 1.98, "r²SCAN-D4": 1.97, "B2GP-PLYP-D3(BJ)": 1.93, "CCSD(T)": 1.85}, {"member": "e⁻ + AgBr → Ag⁻ + Br (X = Br)", "note": "The spin–orbit shift, which is only rough for a transition metal's ions, is 0.15 eV for this value.", "ωB97M-V": 1.78, "PBE0-D3(BJ)": 1.64, "r²SCAN-D4": 1.62, "B2GP-PLYP-D3(BJ)": 1.59, "CCSD(T)": 1.47}, {"member": "e⁻ + AgI → Ag⁻ + I (X = I)", "note": "The spin–orbit shift, which is only rough for a transition metal's ions, is 0.27 eV for this value.", "ωB97M-V": 1.37, "PBE0-D3(BJ)": 1.27, "r²SCAN-D4": 1.21, "B2GP-PLYP-D3(BJ)": 1.22, "CCSD(T)": 1.07}, {"member": "e⁻ + Ag(OH) → Ag⁻ + OH (X = OH, hydroxo)", "ωB97M-V": 1.36, "PBE0-D3(BJ)": 1.07, "r²SCAN-D4": 1.1, "B2GP-PLYP-D3(BJ)": 1.16, "CCSD(T)": 1.11}, {"member": "e⁻ + Ag(O2CH) → Ag⁻ + O2CH (X = O2CH, formato)", "ωB97M-V": 2.2, "PBE0-D3(BJ)": 1.75, "r²SCAN-D4": 1.63, "B2GP-PLYP-D3(BJ)": 2.05, "CCSD(T)": 1.95}, {"member": "e⁻ + Ag(Me-amd) → Ag⁻ + Me-amd (X = Me-amd, N,N'-dimethylacetamidinato)", "ωB97M-V": 0.93, "PBE0-D3(BJ)": 0.62, "r²SCAN-D4": 0.56, "B2GP-PLYP-D3(BJ)": 0.88, "CCSD(T)": 0.74}, {"member": "e⁻ + Ag(dmae) → Ag⁻ + dmae (X = dmae, 2-dimethylaminoethoxo)", "ωB97M-V": 1.19, "PBE0-D3(BJ)": 0.77, "r²SCAN-D4": 0.68, "B2GP-PLYP-D3(BJ)": 1.14, "CCSD(T)": 1.07}], "agreement": {"margin": 0.05, "all methods": {"on_each_member's_sign": {"agree": 11, "disagree": 1}, "on_each_pair's_order": {"agree": 58, "disagree": 2, "too_close_to_tell": 6}}, "PBE0-D3(BJ) against ωB97M-V": {"on_each_member's_sign": {"agree": 11, "disagree": 0, "too_close_to_tell": 1}, "on_each_pair's_order": {"agree": 62, "disagree": 0, "too_close_to_tell": 4}, "mean_difference": -0.235, "mean_absolute_difference_as_percent_of_the_mean_size": 20.0, "mean_absolute_difference_in_changes_between_members_as_percent_of_their_mean_size": 16.4}, "r²SCAN-D4 against ωB97M-V": {"on_each_member's_sign": {"agree": 11, "disagree": 1}, "on_each_pair's_order": {"agree": 61, "disagree": 0, "too_close_to_tell": 5}, "mean_difference": -0.283, "mean_absolute_difference_as_percent_of_the_mean_size": 24.0, "mean_absolute_difference_in_changes_between_members_as_percent_of_their_mean_size": 18.1}, "B2GP-PLYP-D3(BJ) against ωB97M-V": {"on_each_member's_sign": {"agree": 12, "disagree": 0}, "on_each_pair's_order": {"agree": 62, "disagree": 1, "too_close_to_tell": 3}, "mean_difference": -0.127, "mean_absolute_difference_as_percent_of_the_mean_size": 11.3, "mean_absolute_difference_in_changes_between_members_as_percent_of_their_mean_size": 16.1}, "CCSD(T) against ωB97M-V": {"on_each_member's_sign": {"agree": 11, "disagree": 0, "too_close_to_tell": 1}, "on_each_pair's_order": {"agree": 61, "disagree": 1, "too_close_to_tell": 4}, "mean_difference": -0.225, "mean_absolute_difference_as_percent_of_the_mean_size": 19.1, "mean_absolute_difference_in_changes_between_members_as_percent_of_their_mean_size": 12.7}}}]}